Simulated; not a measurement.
{"formula": "CuAlTiS4", "space_group": "Imma", "property": "lattice thermal conductivity", "of": {"temperature_K": 300}, "method": {"name": "the phonons' Boltzmann equation with three-phonon, four-phonon and isotope scattering but none by electrons, and wave-like tunnelling between branches, on forces from r²SCAN", "program": "The DFT code, phono3py 4.13 and FourPhonon 1.3, with our own scripts for the force constants", "known_error": "In our test of r²SCAN near 300 K on 7 crystals with such strongly damped phonons, it was typically a factor of 1.4 from the measured value, and mostly too low. None of those was a metal or a magnet, or held hydrogen."}, "notes": ["The crystal is taken as perfectly ordered, and any mixing of its elements on one kind of site, as in a solid solution, would usually lower the conductivity, and greatly if their masses differ widely.", "The conductivity is a mean over directions, for the perfect lattice as it is at 0 K, whether or not that survives to this temperature.", "The force constants were fitted to the forces in 100 randomly displaced supercells, without the long-range forces of Born charges, which need a gap.", "In r²SCAN the crystal has no gap, or one of under 0.1 eV. Heat that electrons carry, which is most of a good metal's, is left out, and so is their scattering of phonons. In our test, InAs, InSb and black phosphorus, whose calculated gaps are under 0.1 eV, came within 13% of their measured conductivities. Cu, TiC and θ-TaN came within 15% of the lattice's part in published calculations that have that scattering, but W was 4 times as high. Al was about 2 to 3.5 times as high as published even without it. TiN, HfN, TaC and NbC, which were checked for their high values, were 4 to 9 times as high as published lattice parts.", "The strongest bonds set the cubic forces' share, which says little of a loosely held atom.", "The carriers' medians are weighted by the heat that each mode carries, and that of the free path needn't be the product of the other two. These medians follow whichever modes still carry the heat, so more scattering can raise them.", "Branches are counted from the lowest at each wavevector.", "The phonons' mesh has 630 wavevectors, and a listed mode's share of the heat is that of all its equivalent wavevectors together. The modes nearest Γ also stand for the longer waves that the mesh misses, so their shares, and those of the lowest frequencies, depend on the mesh.", "Tunnelling between branches is in the conductivity, and is left out of the shares of the heat and of the medians.", "An element's sites are numbered in the order in which the structure lists them.", "The heat capacity and the diffusivity too are the vibrations' alone.", "The supercells' electrons are smeared by 0.2 eV, which weakens any anomaly that comes from the Fermi surface.", "Wavevectors q are in the reciprocal axes of the conventional cell.", "The remaining notes are on the crystal's structure and ground state.", "r²SCAN puts Cu's and Ag's filled d levels too high, so such a compound's gap is typically 0.6 to 1.1 eV too narrow, and can close."], "caution": "Some of these results are doubtful; see the notes after them.", "values": {"conductivity_W_per_m_K": 4.7, "conductivity_by_axis_W_per_m_K": {"a": 5.5, "b": 4.6, "c": 4.1}, "isotopically_pure_conductivity_W_per_m_K": 4.8, "conductivity_in_100_nm_grains_W_per_m_K": 2.6, "conductivity_by_axis_within_one_100_nm_grain_W_per_m_K": {"a": 3.0, "b": 2.6, "c": 2.2}, "frequency_below_which_heat_is_carried_in_100_nm_grains_cm-1": {"50%": 64, "90%": 175}, "percent_of_heat_by_the_lowest_three_branches_in_100_nm_grains": 74, "lattice_thermal_diffusivity_mm2_per_s": 2.3, "isochoric_heat_capacity_MJ_per_m3_K": 2.08, "heat_carriers": {"median_free_path_nm": 87, "median_speed_km_per_s": 3.5, "median_lifetime_ps": 20, "percent_of_heat_capacity_that_carries_half_the_heat": 0.29}, "frequency_below_which_heat_is_carried_cm-1": {"50%": 46, "90%": 134}, "percent_of_heat_by_frequency_cm-1": {"0 to 40": 39, "40 to 60": 27, "60 to 80": 16, "80 to 100": 5, "100 to 120": 1, "120 to 140": 1, "140 to 160": 3, "160 to 180": 3, "over 180": 4}, "percent_of_heat_by_branch": {"1": 24, "2": 41, "3": 21, "4": 1, "5": 1, "6": 0, "7 to 42": 12}, "modes_that_carry_the_most_heat": [{"branch": 2, "at": "q = (0, 0, 1/5)", "equivalent_wavevectors": 2, "frequency_cm-1": 26, "speed_km_per_s": 3.8, "lifetime_ps": 150, "percent_of_heat": 5.1}, {"branch": 3, "at": "q = (1/9, 0, 0)", "equivalent_wavevectors": 2, "frequency_cm-1": 36, "speed_km_per_s": 6.6, "lifetime_ps": 61, "percent_of_heat": 4.7}, {"branch": 2, "at": "q = (1/9, 0, 0)", "equivalent_wavevectors": 2, "frequency_cm-1": 20, "speed_km_per_s": 3.8, "lifetime_ps": 180, "percent_of_heat": 4.4}, {"branch": 2, "at": "q = (0, 1/7, 0)", "equivalent_wavevectors": 2, "frequency_cm-1": 26, "speed_km_per_s": 3.8, "lifetime_ps": 110, "percent_of_heat": 3.9}, {"branch": 1, "at": "q = (1/9, 1/7, 0)", "equivalent_wavevectors": 4, "frequency_cm-1": 33, "speed_km_per_s": 3.6, "lifetime_ps": 70, "percent_of_heat": 3.5}, {"branch": 2, "at": "q = (1/9, 0, 1/5)", "equivalent_wavevectors": 4, "frequency_cm-1": 30, "speed_km_per_s": 3.5, "lifetime_ps": 67, "percent_of_heat": 3.1}, {"branch": 3, "at": "q = (0, 1/7, 0)", "equivalent_wavevectors": 2, "frequency_cm-1": 45, "speed_km_per_s": 6.4, "lifetime_ps": 30, "percent_of_heat": 3.0}, {"branch": 3, "at": "q = (1/9, 0, 1/5)", "equivalent_wavevectors": 4, "frequency_cm-1": 55, "speed_km_per_s": 6.2, "lifetime_ps": 19, "percent_of_heat": 2.8}], "heat_capacity_weighted_anharmonic_linewidth_percent_of_frequency": 4.3, "cubic_forces_at_classical_thermal_displacements_percent_of_harmonic": 20, "four_phonon_percent_of_heat_carrying_phonons_scattering": 11, "tunnelling_percent_of_conductivity": 8}, "structure": {"cell": {"a": 6.977, "b": 7.048, "c": 10.061}, "sites": [["Cu", "4e", 0, 0.25, 0.622], ["Al", "4a", 0, 0, 0], ["Ti", "4c", 0.25, 0.25, 0.25], ["S", "8h", 0, 0.0093, 0.245], ["S", "8i", 0.2329, 0.25, 0.007]], "relaxed_in": "r²SCAN", "starting_structure": "a calculated one from the Alexandria database"}, "ground_state": {"method": "r²SCAN", "program": "dft", "energy_above_hull_meV_per_atom": 10, "magnetic_order": "none"}, "notes_on_the_results": {"notes": ["The conductivity would be 12% higher without four-phonon scattering, and unchanged in the relaxation-time approximation.", "Our own correction for the longest sound waves, which phono3py's mesh samples poorly, gives 18% of the conductivity.", "The grains' walls are taken to scatter every phonon. The conductivity in grains includes 0.38 W/(m K) of tunnelling, which was calculated again with the walls' scattering added to the modes' widths. The values by axis within one grain include tunnelling.", "Tunnelling isn't calculated again for the mean values without four-phonon scattering and with one isotope of each element, but is held at 0.38 W/(m K).", "By the fitted force constants, the lowest optical mode at Γ is 78 cm⁻¹, moving the atoms mostly along a, with 70% of its kinetic energy on Ti and 14% on Cu; and the lowest mode of the waves that double the cell, at q = (0, 1/2, 1/2), is 58 cm⁻¹, moving the atoms mostly along a, with 60% of its kinetic energy on Ti, 28% on S (22% on S1) and 10% on Cu. A mode can be low because its atoms are heavy, so these shares needn't show which atom is held most loosely. But a separate calculation by frozen waves gave 60 cm⁻¹ for the lowest optical mode at Γ. So at least one of the two calculations is off there, and the conductivity may be too.", "At 300 K its phonons are strongly damped. Heat then also shifts their frequencies, which is left out, and can change the value by a third or more.", "A separate calculation of its harmonic spectrum, by frozen waves, found no imaginary mode at its own wavevectors."]}, "run_times": {"this_property": ["Drawing of randomly displaced supercells: 2 s on 4 vCPUs (Intel Xeon).", "r²SCAN single point, 104 runs: from 13 s (42 atoms, 24 k-points) to 75 s (70 atoms, 50 k-points) on 16 vCPUs (AMD EPYC), summing to 46 min.", "phono3py and FourPhonon, phonon Boltzmann transport with three-phonon scattering and randomly sampled four-phonon processes, after a fit of force constants to given forces (14 atoms, 630 three-phonon q-points): 3.3 min on 16 vCPUs (Intel Xeon).", "Together these used 13 vCPU-hours."]}}